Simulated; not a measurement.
{"formula": "Ba3YHf2O9", "space_group": "P-3m1", "property": "magnetic ordering temperature, exchange couplings and magnons", "method": {"name": "r²SCAN linear response, with a classical Monte Carlo", "program": "The DFT code and UppASD 6.0.2"}, "notes": ["These values belong to the calculated collinear order, which may well not be the real one, and another order would have others.", "The spins are turned slightly, with all the electrons free to relax, and the energy is mapped on E = −Σ J e·e over pairs of unit vectors, so a positive J favours parallel spins.", "The Curie–Weiss temperature is much rougher than an ordering temperature, and can have the wrong sign where couplings compete.", "A coupling's neighbours are the number of such pairs that an atom of its first site has, on average.", "An element's sites are numbered as they come in the structure.", "The values leave out spin–orbit coupling.", "The remaining notes are on the crystal's structure and ground state.", "r²SCAN can give a metal moments that are too large, or that the real one lacks, and can choose the wrong order."], "caution": "Some of these results are doubtful; see the notes after them.", "structure": {"cell": {"a": 6.017, "c": 7.387}, "sites": [["Ba", "1a", 0, 0, 0], ["Ba", "2d", "1/3", "2/3", 0.3343], ["Y", "1b", 0, 0, 0.5], ["Hf", "2d", "1/3", "2/3", 0.8378], ["O", "3e", 0.5, 0, 0], ["O", "6i", 0.1728, 0.8272, 0.6768]], "relaxed_in": "r²SCAN", "starting_structure": "a calculated one from the Alexandria database"}, "values": {"curie_temperature_K": 69, "mean_field_temperature_K": 94, "curie_weiss_temperature_K": 94, "model_keeps_the_order": true, "magnon_bandwidth_meV": 648, "spin_wave_stiffness_meV_Å2": 618, "exchange_stiffness_pJ_per_m": 1.1, "mean_spins_with_what_they_induce_μB": {"O1": 0.08, "O2": 0.13}, "chief_couplings": [{"pair": "O2–O2", "distance_Å": 2.9, "neighbours": 2, "J_meV": 3.48}, {"pair": "O2–O2", "distance_Å": 3.12, "neighbours": 2, "J_meV": 2.48}, {"pair": "O2–O2", "distance_Å": 3.17, "neighbours": 2, "J_meV": 1.86}, {"pair": "O2–O2", "distance_Å": 5.87, "neighbours": 2, "J_meV": 1.67}, {"pair": "O1–O2", "distance_Å": 2.93, "neighbours": 4, "J_meV": 2.13}, {"pair": "O1–O2", "distance_Å": 4.16, "neighbours": 2, "J_meV": 1.4}, {"pair": "O1–O2", "distance_Å": 4.24, "neighbours": 4, "J_meV": 1.04}, {"pair": "O1–O1", "distance_Å": 3.01, "neighbours": 4, "J_meV": 0.88}]}, "ground_state": {"method": "r²SCAN", "program": "dft", "energy_above_hull_meV_per_atom": 57, "magnetic_order": "ferromagnetic", "kind_of_order_is_decided_in_this_method": false}, "notes_on_the_results": {"notes": ["No d or f shell in it has a moment of over 0.25 μB, so the model takes the atoms with the largest moments for its spins. Such moments needn't act as rigid spins, so its temperatures may be far off.", "An oxide or a halide without a gap is often a false metal, whose couplings can be far from the real crystal's.", "In this calculation it is a metal.", "All of one atom's couplings add up to: O1 +17.4, O2 +26.4 meV. The model fades them out between 12 and 24 Å, and each sum is of the faded ones, though the chief couplings are given whole.", "In the model this order is stable against every small turn, so no spiral, canting or other order lies lower.", "Moments this small change their size as they turn, which the model leaves out, so the temperatures may be wrong by a factor of two or more. Couplings that oppose this order cancel 40% of those that favour it. The Monte Carlo's figure is sensitive to errors in that share.", "The magnons are from linear spin-wave theory without anisotropy. The higher magnons would be broadened by the electrons' spin flips. The model holds these small moments at a fixed size, so its magnons may be far off.", "The response is on a k-mesh of 448 points, with a smearing of 0.1 eV.", "A metal's distant couplings converge slowly. In our test on 142 metals of up to 16 atoms, by the force theorem, a k-mesh 1.5 times as fine, with the couplings faded out by 36 Å, changed the mean-field temperature by a median 1%. It changed those stiffnesses and magnon speeds that we would give as values by a median 3%, and one in ten by over 14%, and it reversed the order's stability against small turns in 9 of the metals.", "The remaining notes are on the crystal's structure and ground state.", "The magnetic order is undecided, since the lowest states are too close to rank with confidence.", "The ground state's Fermi level lies about 0.2 eV below a gap of about 4.5 eV, with 1 hole between them for every 15 atoms. The crystal's carriers and moments are those of holes in its anions' p bands. A functional without exact exchange spreads such holes too far, and so can a hybrid on the same symmetric structure. A real crystal would probably trap them, on single anions or in bonds between two, and not be a magnetic metal."]}, "run_times": {"this_property": ["r²SCAN single point (15 atoms, 100 k-points, spin-polarised, light settings): 11 s on 4 vCPUs (AMD EPYC).", "r²SCAN single point with exchange couplings (15 atoms, 448 k-points, spin-polarised): 7.7 min on 16 vCPUs (Intel Xeon).", "UppASD, classical Heisenberg Monte Carlo temperature scan with the model's ground state and spin waves (9 spins and 10,227 couplings per cell, supercells of some thousands of spins): 5.6 min on 4 vCPUs (AMD EPYC).", "Together these used 2.5 vCPU-hours."]}}